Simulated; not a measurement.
{"formula": "Pb", "space_group": "Fm-3m", "property": "sound speeds, the Debye temperature, and rough estimates of the thermal conductivity", "method": {"name": "Christoffel's equation for sound, starting from the crystal as relaxed in vdW-DF2", "program": "VASP 6.6.1", "run_in": "vdW-DF2", "by_quantity": ["Debye temperature, longitudinal speed of sound, transverse speed of sound: vdW-DF2, from the elastic constants"], "in_general": "The elastic constants, from strained cells in the ground state's own method, give the speeds and the Debye temperature. Cahill's model gives the conductivity of a glass, and Slack's formula a rough one for the crystal, with no scattering calculated and the anharmonicity guessed from Poisson's ratio. In our test on 51 measured crystals, with r²SCAN's elastic constants, Slack's was typically off by a factor of 2.6, either way. The ground state's own program gives the stresses. Our own scripts fit the elastic constants to them, and apply the published formulas."}, "structure": {"cell": {"a": 5.238}, "sites": [["Pb", "4a", 0, 0, 0]], "relaxed_in": "vdW-DF2", "starting_structure": "a measured one from the Crystallography Open Database"}, "values": {"longitudinal_sound_speed_of_a_polycrystal_in_km/s": 2.11, "shear_sound_speed_of_a_polycrystal_in_km/s": 0.94, "Debye_mean_of_the_sound_speeds_in_km/s": 1.04, "highest_sound_speed_in_any_direction_in_km/s": 2.23, "lowest_sound_speed_in_any_direction_in_km/s": 0.71, "acoustic_impedance_of_a_polycrystal_in_MRayl": 20.2, "Debye_temperature_from_the_elastic_constants_in_K": 94, "least_lattice_thermal_conductivity_at_300_K_by_Cahill's_model_in_W/(m_K)": 0.2, "lattice_thermal_conductivity_at_300_K_by_Slack's_formula_in_W/(m_K)": null}, "notes_on_the_results": {"notes": ["Sound, from the elastic constants by VASP's vdW-DF2: in a polycrystal 2.11 km/s lengthwise and 0.94 in shear, from a bulk modulus of 31.5 GPa, a shear modulus of 8.4 GPa and a density of 9.57 g/cm³. Its acoustic impedance is 20.2 MRayl.", "The three waves' speeds in km/s are 1.99, 1.13 and 1.13 along a. Over all directions they range from 0.71 to 2.23.", "Debye temperature: 94 K, from a mean speed of 1.04 km/s, which is over the single crystal's directions and weights the slowest waves most.", "Cahill's model gives 0.20 W/(m K) at 300 K for the conductivity that its lattice would have as a glass, which is roughly the least that it could have.", "In vdW-DF2 it is a metal, whose electrons carry and scatter heat, so Slack's estimate is left out."]}, "run_times": {"this_calculation": ["The learned potential PET-OMat, finite-difference Hessian to precondition DFT's relaxation, 2 runs (1 atom): 1 s each on 4 vCPUs (AMD EPYC).", "VASP, vdW-DF2 relaxation in a fixed cell for the elastic constants, 2 runs (1 atom, 22×22×22 k-mesh, 1 step): 64 to 69 s each on 16 vCPUs.", "Together these used 36 vCPU-minutes."]}}